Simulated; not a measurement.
{"formula": "Cs2RbNpCl6", "space_group": "P2_1/c", "property": "Bader charges", "method": {"name": "r²SCAN+U (U = 1 eV on Np), with Bader's analysis of the density", "program": "our DFT code", "known_error": "In our tests on over 100 crystals, our DFT code's and VASP's mean charges of an element differed by 0.01 e in the median, and by about 0.3 e at most, in perchlorates, where our DFT code's match a calculation with all the electrons."}, "notes": ["A Bader charge is not an oxidation state: in a salt it's usually smaller, and in an alloy it also counts how the atoms share the space.", "Our own script averages the atoms' charges, and gives any maximum of the density on a bond between two like atoms of a non-metal or metalloid to those atoms.", "The values leave out spin–orbit coupling.", "The remaining notes are on the crystal's structure and ground state.", "The ground state's moments on neptunium are the spins alone, without the orbital moments that spin–orbit coupling brings. The real moments on neptunium, and their order, may be quite different, or they may vanish.", "With spin–orbit coupling a gap in r²SCAN+U is usually too narrow, so it needn't be nearer the real one than the gap without.", "r²SCAN+U can choose the wrong magnetic order, or give one to a crystal that really has none."], "caution": "The crystal's structure or ground state is in some doubt; see the notes after the results.", "values": {"mean_charges_e": {"Cs": 0.89, "Rb": 0.87, "Np": 2.11, "Cl": -0.79}, "mean_basin_volumes_Å3": {"Cs": 41.0, "Rb": 28.4, "Np": 21.0, "Cl": 38.4}}, "structure": {"cell": {"a": 7.93, "b": 8.419, "c": 13.891, "beta": 124.56}, "sites": [["Cs", "4e", 0.2294, 0.0652, 0.7513], ["Rb", "2a", 0, 0, 0], ["Np", "2d", 0.5, 0, 0.5], ["Cl", "4e", 0.1727, 0.1831, 0.4524], ["Cl", "4e", 0.2739, 0.7248, 0.4493], ["Cl", "4e", 0.3651, 0.0353, 0.27]], "relaxed_in": "r²SCAN+U (U = 1 eV on Np)", "starting_structure": "a calculated one from the Alexandria database"}, "ground_state": {"method": "r²SCAN+U", "program": "our DFT code", "energy_above_hull_meV_per_atom": 9, "magnetic_order": "ferromagnetic", "kind_of_order_is_decided_in_this_method": false}, "notes_on_the_results": {"notes": ["The basins leave out 5% of the cell, where the density is under 0.001 electrons per bohr³.", "The remaining notes are on the crystal's structure and ground state.", "The magnetic order is undecided, since the lowest states are too close to rank with confidence. The spins lie 7.9 Å or more apart and hardly couple, so they would be paramagnetic at all but the lowest temperatures."]}, "run_times": {"this_property": ["Our DFT code, r²SCAN+U single point with Bader charges (20 atoms, 72 k-points, spin-polarised): 1.8 min on 16 vCPUs (Intel Xeon)."]}}